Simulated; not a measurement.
{"step": "Si• + NH₃ → Si–NH₂ + H", "site": "a dangling bond on Si, backed by two Si and one O", "place": "0.4 Å into the Si from interface 1, the upper (001) face of Si under HfO₂", "stack": "HfO₂ on Si(001)", "series": ["a molecule that passivates one dangling bond and frees an H atom (at H113, a dangling bond on Si, backed by two Si and one O) in a stack of HfO₂ on Si(001), by the molecule", "the step X• + NH₃ → X–NH₂ + H (X is the site's own atom), at the dangling bonds in a stack of HfO₂ on Si(001)"], "model": "The clean cell has 237 atoms and is 10.9 × 10.9 Å in the plane. It repeats 17 Å of Si and 14 Å of amorphous HfO₂, with no vacuum. The cell is a periodic stack of 17 Å of Si(001), at its own r²SCAN lattice in the plane, and 14 Å of amorphous HfO₂, of about 10.0 g/cm³. The channel's two faces have 24 Si–O and 4 Si–H bonds, and 2 Si–Si between their own atoms. The film has just enough oxygen to close every shell. The learned potentials NEP89 and PET-MAD melted the film and cooled it over about 160 ps, with restraints that kept the faces' chosen bonds, the layers and a small dipole, and kept it from crystallising. It was chosen from several such quenches for a clean gap and a weak field in the channel, in r²SCAN. r²SCAN made and undid 24 defects in it, to let it settle, and relaxed its atoms and its period. A real interface has many local structures, and this is only one model.", "method": "Plane-wave PAW DFT in our DFT code, with waves that fade out about a cutoff of 510 eV and end at 561, the one k-point (¼, ¼, ¼) and 0.01 eV of Gaussian smearing. A model of springs sketched routes for this step, with its possible partners and the sides from which they meet. A learned potential followed those, and proposed 3 routes. The meta-GGA r²SCAN took a single point at each one's top, and relaxed the ends of each, with all atoms free in a fixed lattice. It ran a climbing-image nudged elastic band of five inner images on 2 of them, and the one with about the lowest top is given, with a preference for the named bonds and for low ends. The screened hybrid HSE06 then relaxed that route's ends and band again. The values in the double range-separated hybrid HISS and the long-range corrected hybrid LC-ωPBE are single points on HSE06's structures. The values in r²SCAN+rVV10 and the GGA RPBE are single points on r²SCAN's structures. The periodic images of each stage's fitted dipole are removed by this study's own model of layered dielectrics. Every functional's start, top and end were solved with a search for lower electronic states. This is one step at one site of one model, and another mechanism can be lower. The energies have no vibrations, tunnelling or temperature.", "known_errors": "Against 10 measured activation energies of H₂'s reaction with dangling bonds and of the H's loss, with zero-point terms, HSE06 was 0.35 eV off on average (16% of their size). That missed our marks, but beat predicting no change between like cases. The others' mean misses were: HISS 0.36 eV (17%), r²SCAN 0.39 eV (18%). At the Si and Ge of a channel, its barriers counted from H₂ in the gas were on average 0.33 eV too low (21%), and its energies to free an H atom 0.48 eV too high (18%). Some of the measured barriers count from H₂ dissolved in the oxide, which could move that first error by 0.1 eV (6%) either way. Those are all in Si, SiGe, SiC or SiO₂, and no other material's, passivant's or step's energy was checked. In 162 cases drawn at random, a wider search from another seed found a top over 0.1 eV lower in r²SCAN for 11, by up to 1.05 eV (65% of its barrier). In 124 cases, VASP's r²SCAN barrier on the same structures differed by 0.01 eV on average (0.9%). A site alone was relaxed once from the clean stack's structure, with no search for lower forms. ", "notes": ["In HSE06 and r²SCAN the step between the relaxed ends differs from its name, as Si102–N238 is bonded at both ends.", "In HSE06 and r²SCAN the H that is given off ends bonded to Si93, and not as a free atom.", "In r²SCAN another route's end, with the products placed otherwise, lies 0.47 eV under this one's, so the barrier from there is that much higher.", "In HSE06, HISS, r²SCAN, r²SCAN+rVV10 and RPBE the start has an electron in the stack's own bands, or on atoms further from the site. Its energy then may depend on this thin cell, so no barrier or reaction energy uses it.", "In LC-ωPBE the start has spin or a change of bonds elsewhere in the stack. Its energy then depends on this thin cell, so no barrier or reaction energy uses it."], "conventions": "The reaction energy is the end's less the start's. Each is this route's own local minimum, with the reactants or the products side by side, and their lowest form can lie well under it. Atoms keep their numbers in the clean stack, but for added ones and the site's own H, which follow those, and z runs across the layers. Each near atom is given in one periodic image, so a bond may cross the cell's edge. An IAO charge is an atom's charge in our DFT code's intrinsic atomic orbitals.", "bonds_in_HSE06": {"broken": ["N238–H241"], "formed": ["Si93–H241"]}, "reverse_barrier_eV": {"HSE06": 0.44, "HISS": 0.53, "LC-ωPBE": 0.56, "r²SCAN": 0.45, "r²SCAN+rVV10": 0.44, "RPBE": 0.35}, "eV over the neutral dangling bond alone and NH₃ in the gas": {"top": {"HSE06": 0.88, "HISS": 0.94, "LC-ωPBE": 0.99, "r²SCAN": 0.6, "r²SCAN+rVV10": 0.31, "RPBE": 1.36}, "end": {"HSE06": 0.44, "HISS": 0.41, "LC-ωPBE": 0.44, "r²SCAN": 0.15, "r²SCAN+rVV10": -0.12, "RPBE": 1.01}}, "paths": {"HSE06": {"distance_along_it_angstrom": [0.0, 0.49, 0.93, 1.39, 1.83, 2.25, 2.7], "uncorrected_energy_eV": [0.0, 0.06, 0.52, 1.72, 1.43, 1.28, 1.26], "lengths_angstrom": {"Si93–H241": [3.0, 2.79, 2.33, 1.89, 1.59, 1.57, 1.57], "N238–H241": [1.02, 1.02, 1.05, 1.53, 2.0, 2.32, 2.49]}}, "r²SCAN": {"distance_along_it_angstrom": [0.0, 0.41, 0.92, 1.42, 1.84, 2.49, 2.7], "uncorrected_energy_eV": [0.0, 0.03, 0.4, 1.59, 1.33, 1.13, 1.13], "lengths_angstrom": {"Si93–H241": [3.0, 2.87, 2.39, 1.9, 1.6, 1.58, 1.57], "N238–H241": [1.02, 1.02, 1.04, 1.53, 1.97, 2.47, 2.51]}}}, "hydrogen's_vibrations_in_r²SCAN": {"moving_atoms_with_all_others_held": ["H241"], "harmonic_modes_per_cm": {"start": [1094, 1162, 3314], "top": ["1124i", 631, 712], "end": [378, 556, 1601]}, "zero_point_energy_to_add_eV": {"barrier": {"H": -0.262, "D": -0.185}, "reverse_barrier": {"H": -0.074, "D": -0.052}, "reaction_energy": {"H": -0.188, "D": -0.133}}}, "rates": {"about": "Estimates as (kT/h) exp(−barrier/kT), with any zero-point term above, and with no entropy or tunnelling. They are for atoms that already lie as at that end, so the supply of a reactant isn't in them. A barrier under 0.15 eV has none, nor has a path with no top between its ends, or an end that is held or that lies over a dip. The isotope ratio is from the harmonic partition functions of the modes above. An error of 0.1 eV is a factor of 18 at 125 °C, and of 6 at 400 °C.", "reverse at 125 °C": {"log10_per_second": {"HSE06": 8.3, "HISS": 7.1, "LC-ωPBE": 6.8, "r²SCAN": 8.2, "r²SCAN+rVV10": 8.3, "RPBE": 9.4}, "spread_in_decades": 2.6, "rate_over_that_with_D_for_every_moving_H": 2.1}, "reverse at 400 °C": {"log10_per_second": {"HSE06": 10.4, "HISS": 9.7, "LC-ωPBE": 9.5, "r²SCAN": 10.3, "r²SCAN+rVV10": 10.4, "RPBE": 11.1}, "spread_in_decades": 1.6, "rate_over_that_with_D_for_every_moving_H": 1.7}}, "electrons_in_HSE06": {"gap of Si, eV": 1.13, "start": {"iao_charges": {"N238": -0.7, "H239": 0.34, "H240": 0.34, "H241": 0.33, "Si102": 0.87}, "hirshfeld_spins": {"Si83": 0.04, "Si86": 0.04, "Si102": 0.03, "Si80": 0.03}}, "top": {"iao_charges": {"N238": -0.83, "H239": 0.31, "H240": 0.31, "H241": 0.08, "Si102": 0.9}, "hirshfeld_spins": {"H241": 0.2, "N238": 0.14, "Si93": 0.11, "Si102": 0.09}, "localised orbitals over the valence edge of Si": [{"eV": 0.78, "spin": "up", "filling": 1.0, "largest_shares": {"H241": 0.22, "Si85": 0.1, "N238": 0.09, "Si102": 0.08}}]}, "end": {"iao_charges": {"N238": -0.93, "H239": 0.29, "H240": 0.3, "H241": -0.04, "Si102": 0.96}, "hirshfeld_spins": {"Si85": 0.22, "H241": 0.17, "Si93": 0.1, "Si88": 0.06}, "localised orbitals over the valence edge of Si": [{"eV": 1.01, "spin": "down", "filling": 0.0, "largest_shares": {"Si85": 0.19, "H241": 0.16, "Si93": 0.07, "Si88": 0.06}}]}}, "ends_in_HSE06": {"start": [{"atom": "N238", "bonds_angstrom": {"H241": 1.019, "H239": 1.025, "H240": 1.052, "Si102": 1.842}, "bond_angles_degrees": [105.8, 107.3, 107.8, 108.4, 109.4, 118.0]}, {"atom": "H239", "bonds_angstrom": {"N238": 1.025}}, {"atom": "H240", "bonds_angstrom": {"N238": 1.052}}, {"atom": "H241", "bonds_angstrom": {"N238": 1.019}}, {"atom": "Si102", "bonds_angstrom": {"O107": 1.65, "N238": 1.842, "Si94": 2.321, "Si93": 2.328}, "bond_angles_degrees": [98.1, 99.5, 111.4, 111.8, 115.6, 117.9]}], "end": [{"atom": "N238", "bonds_angstrom": {"H239": 1.009, "H240": 1.018, "Si102": 1.718}, "bond_angles_degrees": [105.8, 106.9, 113.5]}, {"atom": "H239", "bonds_angstrom": {"N238": 1.009}}, {"atom": "H240", "bonds_angstrom": {"N238": 1.018}}, {"atom": "H241", "bonds_angstrom": {"Si93": 1.568}}, {"atom": "Si102", "bonds_angstrom": {"O107": 1.667, "N238": 1.718, "Si94": 2.344, "Si93": 2.36}, "bond_angles_degrees": [101.8, 108.4, 108.7, 109.0, 111.2, 117.2]}]}, "near_atoms_in_HSE06_angstrom": {"start": {"H241": [0.55, -0.21, 0.7], "N238": [0.31, -1.17, 0.93], "Si93": [-1.43, -0.17, -1.56], "H240": [-0.48, -1.17, 1.63], "Si102": [-0.35, -1.99, -0.58], "H239": [1.12, -1.6, 1.39], "Si103": [-2.82, 1.01, 0.02], "Si88": [0.06, 1.15, -2.89], "O114": [-2.24, 1.62, 1.43], "Si96": [1.55, 2.53, -1.66], "O110": [2.87, 1.12, 1.14], "O107": [-1.29, -3.13, 0.16], "O195": [0.71, 1.95, 2.82], "O177": [-1.85, -0.96, 2.73], "O115": [-0.86, 3.47, 0.32], "Hf163": [-1.04, 0.8, 3.47], "Si99": [3.29, 1.61, -0.36], "Hf146": [2.25, 0.65, 2.96], "Si94": [1.34, -2.95, -1.84], "O199": [0.65, -0.42, 3.7], "O227": [2.64, -1.4, 2.69], "Si85": [-2.71, -1.56, -2.98], "O139": [0.22, -3.31, 2.83], "O108": [2.69, -3.78, 0.94], "Si101": [-2.39, -4.28, -0.35], "Hf185": [1.32, -2.22, 4.37], "Si97": [2.42, -4.51, -0.53], "Hf166": [-1.54, -3.62, 3.82], "Hf141": [4.01, -2.82, 2.4], "Hf236": [1.36, -4.89, 2.21]}, "top, those over 0.1 Å from the start": {"H241": [0.0, 0.0, 0.0], "N238": [0.41, -1.18, 0.89], "Si93": [-1.26, -0.15, -1.4], "H240": [-0.26, -1.21, 1.67], "Si102": [-0.29, -2.07, -0.46], "H239": [1.32, -1.44, 1.24], "O110": [2.98, 1.2, 1.19], "O107": [-1.24, -3.25, 0.22], "O177": [-1.88, -1.04, 2.84], "Si85": [-2.63, -1.49, -2.92]}, "end, those over 0.1 Å from the start": {"H241": [-0.21, 0.67, -0.38], "N238": [0.58, -1.25, 0.98], "Si93": [-1.23, -0.03, -1.34], "H240": [-0.06, -1.27, 1.76], "Si102": [-0.24, -1.93, -0.37], "H239": [1.39, -1.79, 1.27], "O110": [3.01, 1.22, 1.17], "O177": [-1.88, -1.03, 2.82], "Hf146": [2.2, 0.58, 2.87], "O227": [2.71, -1.43, 2.8]}}, "other_routes_in_r²SCAN": ["Its top lies 0.88 eV over the given one's."], "run_times": ["r²SCAN relaxation in our DFT code (237 atoms): 120 s on 16 vCPUs (AMD EPYC).", "r²SCAN single point with a search for lower states in our DFT code, 2 runs (236 to 237 atoms): 243 to 282 s each on 16 vCPUs (AMD EPYC).", "sketches of the reaction's routes from a model of springs: 4 s on 2 vCPUs (AMD EPYC).", "searches for saddles and their ends with a learned potential, and not DFT (240 atoms): 73 s on one shared H100.", "r²SCAN single point in our DFT code, 3 runs (240 atoms): 144 to 169 s each on 16 vCPUs (AMD EPYC, Intel Xeon 6975P-C).", "r²SCAN relaxation of a reaction's end in our DFT code, 9 runs (236 to 240 atoms): 302 to 814 s each on 16 vCPUs (AMD EPYC, Intel Xeon, Intel Xeon 6975P-C).", "r²SCAN elastic band in our DFT code, 2 runs (240 atoms): 1,880 to 4,773 s each on 32 vCPUs (Intel Xeon).", "r²SCAN single point with a search for lower states in our DFT code, 3 runs (240 atoms): 17 to 23 s each on one H100.", "HSE06 relaxation in our DFT code (237 atoms): 712 s on 16 vCPUs (AMD EPYC).", "HSE06 single point with a search for lower states in our DFT code (237 atoms): 1,194 s on 32 vCPUs (AMD EPYC).", "HSE06 relaxation of a reaction's end in our DFT code, 2 runs (240 atoms): 39 to 50 s each on one H100.", "HSE06 elastic band in our DFT code (240 atoms): 300 s on one H100.", "HSE06 single point with a search for lower states in our DFT code, 3 runs (240 atoms): 58 to 74 s each on one H100.", "HSE06 relaxation of a reaction's end in our DFT code (236 atoms): 29 s on one H200.", "HSE06 single point with a search for lower states in our DFT code (236 atoms): 47 s on one H200.", "HISS single point with a search for lower states in our DFT code, 3 runs (240 atoms): 72 to 88 s each on one H100.", "HISS single point with a search for lower states in our DFT code (237 atoms): 1,365 s on 32 vCPUs (AMD EPYC).", "HISS single point with a search for lower states in our DFT code (236 atoms): 64 s on one H200.", "RPBE single point with a search for lower states in our DFT code, 3 runs (240 atoms): 15 to 18 s each on one H100.", "RPBE single point with a search for lower states in our DFT code, 2 runs (236 to 237 atoms): 197 to 220 s each on 16 vCPUs (AMD EPYC).", "r²SCAN+rVV10 single point with a search for lower states in our DFT code, 3 runs (240 atoms): 17 to 23 s each on one H100.", "r²SCAN+rVV10 single point with a search for lower states in our DFT code, 2 runs (236 to 237 atoms): 256 to 290 s each on 16 vCPUs (AMD EPYC).", "LC-ωPBE single point with a search for lower states in our DFT code, 3 runs (240 atoms): 130 to 219 s each on one H100.", "LC-ωPBE single point with a search for lower states in our DFT code, 2 runs (236 to 237 atoms): 120 to 148 s each on one H200.", "r²SCAN displacements of hydrogen in our DFT code, 3 runs (240 atoms): 750 to 962 s each on 16 vCPUs (AMD EPYC 9755)."]}